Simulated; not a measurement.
{"formula": "Ce3PdPt2InSn2", "space_group": "Amm2", "property": "plasma frequency and Fermi velocity", "method": {"name": "r²SCAN", "program": "The DFT code and BoltzTraP2 26.3.1", "known_error": "In our tests on 28 metals, its plasma frequencies missed the measured ones by 13% in the median and were mostly too high, most of all in the magnets Fe and FeSn, at 1.7 and 2.6 times the measured."}, "notes": ["BoltzTraP2 interpolated the bands from 1598 irreducible k-points. The sums over the Fermi surface are at 300 K, without spin–orbit coupling. The plasma frequency is Drude's, unscreened. All electrons are taken to have one mean free path λ, which isn't calculated. Correlations that make electrons heavier are left out.", "These are the figures of the magnetic order that is given, and can change much with that order.", "Where Ce's 4f states lie at the Fermi level, their correlation can make the real velocity and plasma frequency far lower.", "The remaining notes are on the crystal's structure and ground state.", "r²SCAN leaves the 4f electron of trivalent Ce at the Fermi level, which can make an insulator a metal. A partly filled 4f shell has several states in r²SCAN, and a calculation can end in one that is up to 0.1 eV per atom above the lowest.", "r²SCAN can give a metal moments that are too large, or that the real one lacks, and can choose the wrong order."], "caution": "The crystal's structure or ground state is in some doubt; see the notes after the results.", "structure": {"cell": {"a": 4.16, "b": 13.19, "c": 7.601}, "sites": [["Ce", "2a", 0, 0, 0], ["Ce", "4d", 0, 0.2088, 0.3709], ["Pd", "2a", 0, 0, 0.5875], ["Pt", "4e", 0.5, 0.166, 0.0809], ["In", "2b", 0.5, 0, 0.3336], ["Sn", "4e", 0.5, 0.1243, 0.7031]], "relaxed_in": "r²SCAN", "starting_structure": "a calculated one from the Open Quantum Materials Database"}, "values": {"plasma_frequency_eV": 1.79, "rms_fermi_velocity_1e5_m_per_s": 2.06, "resistivity_times_mean_free_path_1e-16_ohm_m2": 38.4, "lowest_plasma_frequency_eV": 1.23, "highest_plasma_frequency_eV": 2.44, "resistivity_times_mean_free_path_along_best_axis_1e-16_ohm_m2": 22.8, "resistivity_times_mean_free_path_along_worst_axis_1e-16_ohm_m2": 67.4}, "ground_state": {"method": "r²SCAN", "program": "dft", "energy_above_hull_meV_per_atom": 0, "magnetic_order": "antiferromagnetic", "kind_of_order_is_decided_in_this_method": false}, "notes_on_the_results": {"notes": ["The plasma frequency is 2.44 eV along a, 1.47 along c and 1.23 along b, with a root mean square of 1.79. On their own k-mesh, these sums have 0.67 states per eV and atom at the Fermi level.", "The resistivity times λ is 22.8 × 10⁻¹⁶ Ω m² along a, 51.6 along c and 67.4 along b, with a harmonic mean of 38.4.", "The remaining notes are on the crystal's structure and ground state.", "The magnetic order is undecided, since the lowest states are too close to rank with confidence."]}, "run_times": {"this_property": ["r²SCAN single point with band energies, 13 runs (18 atoms, 240 k-points, spin-polarised): from 2.5 min (bands at 39 k-points) to 8.4 min (bands at 320 k-points) on 16 vCPUs (AMD EPYC), summing to 80 min.", "BoltzTraP2, band interpolation and Boltzmann transport, 5 runs (18 atoms, 22 bands): from 4 s (39 irreducible k-points) to 28 s (1,598 irreducible k-points) on 4 vCPUs, summing to 47 s.", "Together these used 21 vCPU-hours."]}}